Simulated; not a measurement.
{"step": "CHOH* → HCO* + H*", "face": "θ-CuAl₂(101)", "about": "Part of a network of reactions for the thermal atomic layer deposition of CuAl2 on itself. The slab was cut from the crystal at rev-vdW-DF2's lattice (a = 6.044, c = 4.870 Å), and is 6.3 Å thick, with its lowest 42% of atoms held and Al and Cu outermost. In rev-vdW-DF2 its surface energy is 20% above that of the lowest face that was tried, (001), at chemical potentials midway between those of the film's equilibria with its two neighbouring solids. In rev-vdW-DF2's tests of this slab with Cl, CO and an adatom, a finer k-mesh than the energies' moved an energy of adsorption by up to 0.03 eV (2.5%), a wider cell (where the site was the same) by 0.01 eV (1.1%), and more held layers by 0.11 eV (10.4%), where the percentages are of those energies' mean size. By rev-vdW-DF2's static energies this ending would take up more Al even at the film's Al-poor limit, so a lone fragment here binds to a face that would probably be partly covered. The film is taken to be this form of the crystal, though it may grow in another, or be amorphous.", "method": "Plane-wave PAW DFT in our DFT code. rev-vdW-DF2 made the structures and vibrations, from starts that learned potentials proposed, and r²SCAN+rVV10, optB88-vdW and RPBE are single points on those structures. optB88-vdW is close kin to rev-vdW-DF2, so their agreement shows little, and RPBE has no dispersion, so it binds large fragments too weakly. A star marks what is adsorbed. Each fragment is alone in its cell on a clean face, where a film that grows is crowded and rough. Energies are electronic, with no zero-point energy unless they say so. The slab is Al48Cu24, with its lowest 30 atoms held, in a cell of 1.41 nm² by 22.5 Å, with a dipole correction. Its k-mesh is 2×2 shifted for structures and 3×3 shifted for energies, which are extrapolated from a Gaussian smearing of 0.2 eV. Each energy had a search for lower electronic states. rev-vdW-DF2's also tested for a magnet, and the other methods have spin only where it found one. Wavenumbers are with the slab held still, so by the reduced mass the stretch of a bond to one of its atoms is too low, by up to about half where that atom is much the lighter. Reactants and products are each at their lowest found, and apart, from runs that aren't among those timed here. Atoms count as bonded within 1.22 times the sum of their covalent radii plus 0.1 Å, and hollows of different stacking aren't told apart.", "search": "The learned potential PET-MAD began 18 scans and 40 guesses with the bonds half made, and refined the lowest, which it also tried at 24 other places. Another learned potential climbed from 32 copies of the lowest tops. DFT tried 4 of the lowest paths, and a lower one may exist. Moves between sites and conformers are taken to be faster than the step. One calculator jumped between all these structures, which is the likely cause of any warning on its trajectory's energy.", "known_errors": ["Against 15 barriers of small molecules on Ru, Rh, Ir and NiAl, derived from measurements (three are those of functionals that match molecular beams, one of them RPBE), the mean absolute error was 0.41 eV (46% of the mean size) in rev-vdW-DF2, 0.50 (55%) in r²SCAN+rVV10, 0.35 (39%) in optB88-vdW and 0.16 (18%) in RPBE. On average rev-vdW-DF2 put the 7 from the gas 0.56 eV (77%) too low, the 5 splittings on the surface 0.29 eV (31%) too low and the 3 recombinations 0.28 eV (22%) too high. In rev-vdW-DF2, 29 differences between them of over 0.2 eV (0.87 on average) were 58% off, and 86% had the right sign. So rev-vdW-DF2 missed our pass mark (0.2 eV and 25%, with differences under 50% off and 85% right in sign). RPBE met it. Trends between faces are barely tested. No measured case had a halogen, a precursor or a large ligand, or was on Mo or a silicide.", "A random 162 steps were searched again on PET-MAD alone, about three times as hard and from another seed. In rev-vdW-DF2 its top was over 0.1 eV lower (about 14% of a typical barrier) in 24, and that much higher in 11. Only 10 of the lower ones were converged saddles that lead to the products, and those were at most 0.5 eV lower.", "As a test of the program alone, VASP made r²SCAN+rVV10 single points on the same structures for 1099 steps of smaller fragments without spin. Its barriers differed from our DFT code's by a mean 0.004 eV (0.6% of their mean size), and by at most 0.03."], "outcome": "The top is a saddle that was converged on DFT's forces, with a negative curvature along its mode. DFT relaxations from its two sides gave the structures before and after it. Those could stop at 0.05 eV/Å, so either may be a shelf and no true minimum.", "top_above_the_reactants_eV": {"rev-vdW-DF2": 0.66, "r²SCAN+rVV10": 0.89, "optB88-vdW": 0.65, "RPBE": 0.81, "range": "0.24 eV, 32% of their mean size (0.24 eV without RPBE)"}, "reaction_energy_eV": {"rev-vdW-DF2": -0.54, "r²SCAN+rVV10": -0.75, "optB88-vdW": -0.61, "RPBE": -0.31, "range": "0.44 eV, 80% of their mean size (0.21 eV without RPBE)", "signs": "agree"}, "rates": {"about": "By transition-state theory, at kT/h over the highest in free energy of the top and the two sides, with no tunnelling, diffusion or count of equivalent paths. Where two fragments meet, a constant is per site, and is to be multiplied by both coverages. The adsorbate's atoms vibrate harmonically on a rigid slab, with imaginary modes and those under 50 cm⁻¹ raised to that, which understates the entropy of what is loosely bound.", "°C": [200, 300, 400], "forward": {"rev-vdW-DF2_zero_point_change_to_the_top_eV": -0.2, "rev-vdW-DF2_prefactor_over_the_top_at_300_°C_per_s": "6.2e+12", "log10_rate_constant_per_s": {"rev-vdW-DF2": [7.9, 8.8, 9.4], "r²SCAN+rVV10": [5.4, 6.8, 7.7], "optB88-vdW": [8.0, 8.9, 9.5], "RPBE": [6.2, 7.4, 8.3], "range": [2.6, 2.1, 1.8], "range_without_RPBE": [2.6, 2.1, 1.8]}}, "backward": {"rev-vdW-DF2_zero_point_change_to_the_top_eV": -0.07, "rev-vdW-DF2_prefactor_over_the_top_at_300_°C_per_s": "1.0e+13", "log10_rate_constant_per_s": {"rev-vdW-DF2": [0.9, 3.1, 4.6], "r²SCAN+rVV10": [-3.7, -0.8, 1.3], "optB88-vdW": [0.2, 2.5, 4.1], "RPBE": [1.7, 3.7, 5.1], "range": [5.4, 4.5, 3.8], "range_without_RPBE": [4.6, 3.9, 3.3]}}}, "in_rev-vdW-DF2": {"apart": {"CHOH*": "C to 1 Al and 1 Cu; O to 1 Al", "HCO*": "C to 2 Al and 1 Cu; O to 2 Al", "H*": "H to 1 Al and 1 Cu"}, "along_the_path": {"before": {"eV_against_the_top_on_the_structures_mesh": -0.5, "parting_O3–H4_Å": 0.99, "bonded": "C to 2 Al; O to 1 Al"}, "top": {"eV_against_the_top_on_the_structures_mesh": 0.0, "parting_O3–H4_Å": 1.39, "bonded": "C to 2 Al; O to 1 Al; H to 1 Cu"}, "after": {"eV_against_the_top_on_the_structures_mesh": -0.54, "parting_O3–H4_Å": 2.66, "bonded": "C to 2 Al; O to 1 Al; H to 1 Al and 1 Cu"}}, "at_the_top": {"bonds_to_the_slab_Å": {"C1–Al(s)": [2.03, 2.04], "O3–Al(s)": [1.85], "H4–Cu(s)": [1.85]}, "own_bonds_Å": {"C1–H2": 1.11, "C1–O3": 1.43}, "bader_charge_e": -1.99, "bader_charges_e": {"C1": -0.78, "H2": 0.03, "O3": -1.24, "H4": -0.01}, "work_function_eV": {"clean": 4.6, "with_it": 4.58}, "d_band_centre_of_the_bonded_atoms_when_clean_eV": -3.3, "largest_move_of_a_slab_atom_Å": 0.55, "wavenumbers_cm-1": "1239i 249 284 389 431 496 649 699 895 967 1197 2909", "structure_Å": "C1 0.00 0.00 0.96; H2 -0.15 0.41 1.98; O3 0.14 -1.42 1.02; H4 1.41 -1.66 0.50; Al(s) -1.36 0.86 -0.28; Al(s) 1.46 1.10 0.05; Al(s) -1.10 -2.44 0.11; Cu(s) 2.95 -1.01 -0.30"}}, "notes_on_the_results": {"doubts": ["HCO* moves an atom of the slab by 0.89 Å, so it doesn't simply lie on the face as that was cut."]}, "run_times": ["a search for a fragment's poses with the learned potential PET-MAD (76 atoms): 132 s on 16 vCPUs (AMD EPYC).", "a search for a step's saddles with the learned potential PET-MAD (76 atoms): 619 s on 16 vCPUs (AMD EPYC).", "rev-vdW-DF2 search for a saddle and its ends in our DFT code, with the learned potential PET-MAD choosing the steps, 2 runs (76 atoms): 562 to 883 s each on 16 vCPUs (Intel Xeon).", "rev-vdW-DF2 relaxation of a slab in our DFT code (72 atoms): 53 s on 16 vCPUs (Intel Xeon).", "rev-vdW-DF2 single point on a slab in our DFT code, with a search for lower electronic states, 3 runs (72 to 76 atoms): 18 to 286 s each on 16 vCPUs (AMD EPYC, Intel Xeon).", "r²SCAN+rVV10 single point on a slab in our DFT code, with a search for lower electronic states, 2 runs (72 to 76 atoms): 145 to 152 s each on 16 vCPUs (AMD EPYC, Intel Xeon).", "optB88-vdW single point on a slab in our DFT code, with a search for lower electronic states, 2 runs (72 to 76 atoms): 28 to 50 s each on 16 vCPUs (AMD EPYC).", "RPBE single point on a slab in our DFT code, with a search for lower electronic states, 2 runs (72 to 76 atoms): 21 to 39 s each on 16 vCPUs (AMD EPYC).", "searches for saddles and their ends with a learned potential, and not DFT (76 atoms): 16 s on one shared H100.", "rev-vdW-DF2 force constants of an adsorbate by finite differences in our DFT code (76 atoms): 256 s on 16 vCPUs (AMD EPYC)."]}